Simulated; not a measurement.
{"formula": "ZnNiTiO4", "space_group": "Imma", "property": "relaxed structure and formation energy", "method": {"name": "r²SCAN+U (U = 2.4 eV on Ni and 1.4 eV on Ti)", "program": "dft", "known_error": "On oxides and halides with a U in our tests, it missed measured formation enthalpies by 0.03 eV per atom and volumes by 1% on average. Its competing phases and elements may have used any of our builds. Put on one zero, their energies agreed within 0.13 meV per atom in nine of ten, but about one magnetic run in fifty ended in another state."}, "notes": ["A learned potential took the relaxation's first steps, and DFT finished it. No distortion of lower symmetry was looked for, except any that an order of spins or orbitals brings, so the crystal may be unstable against one.", "The hull is built from a list of measured and predicted phases of these elements, in the same method. Most of those were relaxed by a learned potential and then loosely by DFT, which in a few left the potential's cell as it was.", "The energies of the metals with a U, and of O₂, F₂ and Cl₂, each have a shift that is fitted to measured formation enthalpies.", "A label such as O1 counts that element's sites, in the structure's order.", "The formation energy is relative to hcp Zn, Ni's fitted energy, Ti's fitted energy and O₂'s fitted energy.", "Its gap is called direct or indirect in the zone of the magnetic cell, which is twice as large as the crystal's primitive cell and folds its bands.", "In our tests on oxides of divalent Mn or Ni, the gap in r²SCAN with a U was mostly too narrow, by up to 1.8 eV.", "r²SCAN+U can choose the wrong magnetic order, or give one to a crystal that really has none."], "values": {"formation_energy_eV_per_atom": -2.272, "energy_above_hull_meV_per_atom": 18, "band_gap_eV": 1.94, "gap_is_direct": false, "least_direct_gap_eV": 1.99, "density_g_per_cm3": 5.28, "volume_Å3_per_atom": 10.61, "magnetic_order": "antiferromagnetic", "kind_of_order_is_decided_in_this_method": true, "net_moment_μB_per_formula_unit": 0.0, "dimensions_of_bonding": 3, "is_polar": false, "nearest_neighbours_Å": {"Ti–O": 1.94, "Zn–O": 1.95, "Ni–O": 2.05}, "neighbours": {"Zn": "4 O (2 at 1.95 and 2 at 1.99 Å) [ZnO₄ tetrahedron]", "Ni": "6 O (4 at 2.05 and 2 at 2.11 Å) [NiO₆ octahedron, angles 82 to 98°]", "Ti": "6 O (2 at 1.94 and 4 at 1.99 Å) [TiO₆ octahedron, angles 83 to 97°]", "O1": "1 Ti at 1.94 Å, 1 Zn at 1.95 Å and 2 Ni at 2.05 Å", "O2": "1 Zn at 1.99 Å, 2 Ti at 1.99 Å and 1 Ni at 2.11 Å"}, "shortest_distances_of_other_pairs_Å": {"Ni–Ni": 2.95, "Ni–Ti": 2.97, "Ti–Ti": 2.99, "Zn–Ti": 3.42, "Zn–Ni": 3.47, "Zn–Zn": 3.52}, "lowest_mixture_of_other_formulas": [{"formula": "Zn2Ti3O8", "space_group": "P4_332", "share_of_atoms": 0.619, "formation_energy_eV_per_atom": -2.825, "structure_is_from": "the Materials Project"}, {"formula": "NiO", "space_group": "Fm-3m", "share_of_atoms": 0.286, "formation_energy_eV_per_atom": -1.234, "structure_is_from": "the Materials Project"}, {"formula": "ZnO", "space_group": "P6_3mc", "share_of_atoms": 0.095, "formation_energy_eV_per_atom": -1.71, "structure_is_from": "the Materials Project"}], "energy_above_that_mixture_meV_per_atom": -8}, "structure": {"cell": {"a": 5.895, "b": 5.98, "c": 8.424}, "sites": [["Zn", "4e", 0, 0.25, 0.6353], ["Ni", "4c", 0.25, 0.25, 0.25], ["Ti", "4a", 0, 0, 0], ["O", "8h", 0, 0.0142, 0.2296], ["O", "8i", 0.224, 0.25, 0.0005]], "relaxed_in": "r²SCAN+U (U = 2.4 eV on Ni and 1.4 eV on Ti)", "before_relaxation": {"source": "a calculated one from the Alexandria database", "space_group": "Imma", "cell": {"a": 5.961, "b": 6.018, "c": 8.53}, "sites": [["Zn", "4e", 0, 0.25, 0.6357], ["Ni", "4c", 0.25, 0.25, 0.25], ["Ti", "4a", 0, 0, 0], ["O", "8h", 0, 0.015, 0.2283], ["O", "8i", 0.2236, 0.25, 0.0008]]}}, "notes_on_the_results": {"notes": ["Through its 4 O, Zn shares corners with 6 Ni and 6 Ti. Through its 6 O, Ni shares edges with 2 Ni and 4 Ti, and corners with 6 Zn. Through its 6 O, Ti shares edges with 4 Ni and 2 Ti, and corners with 6 Zn.", "The crystal lies 18 meV per atom above another structure of this formula, one built by analogy with a form of ZnNiGeO₄, in space group P4_122. That structure has a formation energy of −2.289 eV per atom and 10.6 Å³ per atom, and is listed with 28 atoms in its primitive cell. On its own mesh of k-points, that structure's gap is 2.5 eV in r²SCAN+U (a full calculation may find another magnetic order, and a gap that differs by about 1 eV).", "Occupations of the d shells' natural orbitals, out of 1 for each spin, with U = 2.4 eV on Ni and 1.4 eV on Ti: Ni, majority 1.00 × 4, 0.99 and minority 1.00, 0.99 × 2, 0.16, 0.15; Ti, 0.31, 0.29, 0.17 × 2, 0.14 in both spins."]}, "run_times": {"relaxation_and_ground_state": ["The learned potential PET-OMat, first guess at the structure, which DFT may not use (14 atoms): 10 s on 4 vCPUs (AMD EPYC).", "r²SCAN+U single point, 7 runs: from 7 s (14 atoms, 4×4×4 k-mesh, light settings) to 22 s (28 atoms, 36 k-points, spin-polarised, light settings) on 4 vCPUs (AMD EPYC), summing to 1.8 min.", "r²SCAN+U single point, 7 runs (spin-polarised): from 10 s (28 atoms, 32 k-points, light settings) to 25 s (28 atoms, 150 k-points) on 16 vCPUs (AMD EPYC), summing to 1.8 min.", "r²SCAN+U relaxation (14 atoms, 4×4×4 k-mesh, spin-polarised, 6 steps): 11 s on 16 vCPUs (AMD EPYC).", "r²SCAN+U single point with band energies, 2 runs (28 atoms, 150 k-points, spin-polarised): 27 s (bands at 15 k-points) and 40 s (bands at 72 k-points) on 16 vCPUs (AMD EPYC).", "Together these used 57 vCPU-minutes."]}}